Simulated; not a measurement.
{"formula": "ScIr3", "space_group": "I4/mmm", "property": "orbital make-up of the electronic states", "method": {"name": "r²SCAN, with Löwdin's projections of the states", "program": "our DFT code", "known_error": "In our tests on 61 crystals, our DFT code and VASP agreed within 0.05 eV on a centre and 1 point on a share nine times in ten, but another choice of orbitals often changes a share by 10 to 60% of itself, and typically moves a centre by 0.1 eV, or by 0.3 for an early metal's d and 0.7 for a metal's p."}, "notes": ["Our DFT code projects the states on free atoms' orbitals, made orthogonal by Löwdin's method, and our own script averages over energy, so counts and shares are approximate.", "A shell's centre is the mean energy of the middle 80% of its filled states, over all its element's atoms, and its marks are the means around their 10% and 90% points. Its count includes its share of the bonds, so a formally empty shell has one too.", "Energies are from the Fermi level, and states are counted down to −12 eV, or −17 for Sc 3d. A shell may have gaps between its marks, so its centre is a mean and needn't be a level. Weight in a distant band can pull a mark far out, and the centre too.", "Densities of states are of both spins, and are converged to about 5%, except beside narrow peaks and in dips. Those at the Fermi level are averaged over about 0.1 eV, so beside a steep edge they take in its tail.", "The rest of the states lies in shells that aren't named, such as most elements' outer s, or in no orbital, as between the atoms. Most metals' empty p shells aren't projected on, so their neighbours' counts and shares take in part of that weight.", "The d shell of Sc is wide enough to take in part of the neighbours' states, so its weight in the filled states and at the Fermi level can be too high.", "These states are calculated without spin–orbit coupling, which would split Ir 5d."], "caution": "The crystal's structure or ground state is in some doubt; see the notes after the results.", "structure": {"cell": {"a": 3.908, "c": 15.793}, "sites": [["Sc", "4e", 0, 0, 0.1195], ["Ir", "4c", 0, 0.5, 0], ["Ir", "4d", 0, 0.5, 0.25], ["Ir", "4e", 0, 0, 0.3726]], "relaxed_in": "r²SCAN", "starting_structure": "a calculated one from the Alexandria database"}, "values": {"filled_shells": {"Sc 3d": {"electrons_per_atom": 1.9, "centre_eV": -2.92, "lower_mark_eV": -5.7, "upper_mark_eV": -0.6}, "Ir 5d": {"electrons_per_atom": 7.9, "centre_eV": -3.06, "lower_mark_eV": -5.4, "upper_mark_eV": -0.8}}, "states_at_the_fermi_level_per_eV_per_atom": 0.63, "mean_states_per_eV_per_atom_in_ranges_from_the_fermi_level": {"−1.5 to 0 eV": 1.09, "−0.3 to 0 eV": 0.64, "0 to 0.3 eV": 0.66, "0 to 1.5 eV": 0.63}, "shares_at_the_fermi_level_percent": {"Ir 5d": 68, "Sc 3d": 13, "the rest": 19}, "states_at_the_fermi_level_per_eV_per_atom_of_its_element": {"Sc 3d": 0.32, "Ir 5d": 0.57}}, "ground_state": {"method": "r²SCAN", "program": "our DFT code", "energy_above_hull_meV_per_atom": 32, "magnetic_order": "none"}, "notes_on_the_results": {"notes": ["Within 1.5 eV of the Fermi level the density of states, per eV and atom and averaged over about 0.1 eV, is highest (1.44) at −1.05 eV. Within 1.5 eV of the Fermi level it is lowest (0.44) at the upper end of that range.", "The remaining notes are on the crystal's structure and ground state.", "Another structure of this formula, one from the Materials Project in space group Pm-3m, lies 25 meV per atom below the crystal."]}, "run_times": {"this_property": ["Our DFT code, r²SCAN single point with density of states (8 atoms, 9×9×9 k-mesh, 17×17×17 k-mesh for the density of states): 24 s on 16 vCPUs (Intel Xeon)."]}}